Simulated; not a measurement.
{"formula": "ZrRhSb", "space_group": "F-43m", "property": "point defect", "of": {"defect": "Sb vacancy"}, "method": {"name": "DD-RSH-CAM supercell at one k-point, with the atoms held where r²SCAN left them after a search in PBEsol, and corrected for its size", "program": "VASP 6.6.1, with our DFT code for the band gap and the permittivities, and pydefect 0.10.1 for the correction"}, "notes": ["Each charge's spin was chosen at a k-point that splits degenerate levels, and in PBEsol unless another came close there, so a higher one may be the true one.", "The remaining notes are on the crystal's structure and ground state.", "The gap in r²SCAN is typically 20 to 30% too narrow, by our tests."], "caution": "Some of these results are doubtful; see the notes after them.", "structure": {"cell": {"a": 6.296}, "sites": [["Zr", "4a", 0, 0, 0], ["Rh", "4c", 0.25, 0.25, 0.25], ["Sb", "4b", 0.5, 0.5, 0.5]], "relaxed_in": "r²SCAN", "starting_structure": "a calculated one from the Materials Project"}, "values": {"host_band_gap_eV": 1.37, "stable_charges": [1, 0, -1, -2, -3], "transition_levels": [{"charges": "+1/0", "above_valence_band_eV": 0.6, "below_conduction_band_eV": 0.77}, {"charges": "0/-1", "above_valence_band_eV": 0.76, "below_conduction_band_eV": 0.61}, {"charges": "-1/-2", "above_valence_band_eV": 0.91, "below_conduction_band_eV": 0.47}, {"charges": "-2/-3", "above_valence_band_eV": 1.24, "below_conduction_band_eV": 0.13}]}, "ground_state": {"method": "r²SCAN", "program": "our DFT code", "energy_above_hull_meV_per_atom": 0, "magnetic_order": "none"}, "notes_on_the_results": {"notes": ["Charges from +3 to −3 were calculated, in a supercell of 48 atoms whose images lie 10.9 Å apart. There, at one mean-value k-point, away from Γ, VASP relaxed 17 defect structures with PBEsol, and then, with r²SCAN, the best at each charge that the defect held. A relaxation stops, often at its first step in the second functional, once it is predicted to gain under 4 meV more in the first or 8 meV in the second, and that gain is counted. One that runs out of steps may have up to 50 meV left. The size correction (after Kumagai and Oba) uses a static permittivity of 22.", "VASP then ran DD-RSH-CAM on six of the defect's structures and on the perfect cell, with the atoms held. Those are the states that were stable in r²SCAN or might become so, and the hybrid hasn't tested any other charge. The valence-band top is the perfect cell's highest level, moved by r²SCAN's step from its k-point to the true top, and the gap of 1.4 eV is DD-RSH-CAM's by our DFT code. These values leave out spin–orbit coupling, which narrows the ground state's gap by 0.05 eV. DD-RSH-CAM's share of exact exchange falls from 100% at short range to 7% at long range, which is the inverse of the crystal's electronic permittivity, and is half way between at 0.3 Å. Where a band edge is made of d levels whose shell isn't full, DD-RSH-CAM's gap can be far too wide: by 1 to 3 eV in the monoxides from MnO to NiO (Liu et al., 2020, J. Phys.: Condens. Matter 32, 015502). In our tests it is 0.7 eV too wide in TiO₂, whose shell is empty, and in LiCoO₂, whose cobalt has no moment, it is 6.5 eV where HSE06 gives 4.2.", "As the Fermi level rises through the gap, the defect's charge goes from +1 to 0, then −1, then −2, then −3. (+1/0) lies 0.60 eV above the valence-band top and 0.77 eV below the conduction-band bottom. (0/−1) lies 0.76 eV above the valence-band top and 0.61 eV below the conduction-band bottom. (−1/−2) lies 0.91 eV above the valence-band top and 0.47 eV below the conduction-band bottom. (−2/−3) lies 1.24 eV above the valence-band top and 0.13 eV below the conduction-band bottom.", "Counting from the valence-band top, the study from r²SCAN's energies, in HSE06's gap of 1.5 eV, has (+1/0) at 0.65 eV; (0/−1) at 0.81 eV; (−1/−2) at 0.97 eV; (−2/−3) at 1.31 eV. That puts (+1/0) 0.89 eV, (0/−1) 0.73 eV, (−1/−2) 0.57 eV and (−2/−3) 0.23 eV below HSE06's conduction-band bottom.", "At a charge of +1, its 4 nearest Rh (at first 2.73 Å away) move about 0.05 Å outwards, and its 6 nearest Zr (at first 3.15 Å away) move by under 0.05 Å on average. At a charge of 0, with one unpaired electron and 73% of the atoms' spin on six Zr, its 4 nearest Rh (at first 2.73 Å away) move about 0.05 Å outwards, and its 6 nearest Zr (at first 3.15 Å away) move by under 0.05 Å on average. At a charge of −1, with two unpaired electrons and 67% of the atoms' spin on five Zr, its 4 nearest Rh (at first 2.73 Å away) move about 0.05 Å outwards, and its 6 nearest Zr (at first 3.15 Å away) move about 0.05 Å inwards. At a charge of −2, with three unpaired electrons and 73% of the atoms' spin on six Zr, its 4 nearest Rh (at first 2.73 Å away) move about 0.1 Å outwards, and its 6 nearest Zr (at first 3.15 Å away) move about 0.05 Å inwards. At a charge of −3, with two unpaired electrons and 72% of the atoms' spin on six Zr, its 4 nearest Rh (at first 2.73 Å away) move about 0.1 Å outwards, and its 6 nearest Zr (at first 3.15 Å away) move about 0.1 Å inwards.", "That near the conduction-band bottom, and at so high a charge, (−2/−3) may not lie in the gap at all, given the error of the correction for the cell's size.", "In r²SCAN another spin lay about as low at a charge of −1. The hybrid wasn't run with that spin, so such a charge may be more stable than it seems here.", "The charges 0 and −1 are stable by 0.08 eV at most, which is within this method's error, so they may not all be stable."], "on_the_method": {"known_error": "This sort of defect wasn't checked systematically, but donors' levels deeper than 0.1 eV were 0.4 eV from measured ones on average, and anion vacancies' 0.2 eV."}}, "run_times": {"this_property": ["Our DFT code, r²SCAN DFPT permittivity and Born charges with their ground state (3 atoms, 6×6×6 k-mesh, further k-points of its own for the field's response): 10 s on 4 vCPUs (AMD EPYC).", "Our DFT code, RPA@r²SCAN dielectric matrix at one q-point with its ground state (3 atoms, 2×2×2 k-mesh, 560 empty bands, 150 eV screening cutoff): 6 s on 4 vCPUs (Intel Xeon).", "Our DFT code, DD-RSH-CAM single point (3 atoms, 6×6×6 k-mesh): 12 s on 16 vCPUs (Intel Xeon).", "Our DFT code, DD-RSH-CAM's screened stand-in single point with band energies (3 atoms, 6×6×6 k-mesh, bands at 3 k-points): 26 s on 16 vCPUs (Intel Xeon).", "Our DFT code, r²SCAN single point (3 atoms, 5×5×5 k-mesh): 5 s on 4 vCPUs (Intel Xeon).", "Our DFT code, HSE06 single point with band energies (3 atoms, 6×6×6 k-mesh, bands at 3 k-points): 20 s on 16 vCPUs (Intel Xeon).", "Our DFT code, r²SCAN single point with band energies (3 atoms, 7×7×7 k-mesh, bands at 4 k-points): 7 s on 4 vCPUs (Intel Xeon).", "Our DFT code, r²SCAN DFPT Γ-point phonons, permittivity and Born charges with their ground state (3 atoms, 6×6×6 k-mesh, further k-points of its own for the field's response): 19 s on 4 vCPUs (AMD EPYC).", "pydefect, finite-size charge corrections, 27 runs: 2 to 3 s each on 4 vCPUs, summing to 65 s.", "Its runs, timed or not, include those on the perfect crystal, and the semilocal search for the defect's structures."]}}